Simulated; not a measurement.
{"formula": "Li4FeH6", "space_group": "R-3c", "property": "refractive index and optical absorption", "method": {"name": "r²SCAN by independent particles, moved to HSE06's gap, without excitons, local fields, phonons or spin–orbit coupling", "program": "dft"}, "notes": ["The onsets share the error of HSE06's gap. In our tests on eight compounds of Cr, Fe, Co or Ni without moments, HSE06's gap was always wider than the measured one, by 0.5 to 2.3 eV, about as much as it lay above plain r²SCAN's.", "The remaining notes are on the crystal's structure and ground state.", "The gap in r²SCAN is typically 20 to 30% too narrow, by our tests."], "caution": "Some of these results are doubtful; see the notes after them.", "values": {"refractive_index_at_long_wavelengths": 1.89, "electronic_permittivity": 3.57, "refractive_index_at_589_nm": 1.94, "refractive_index_at_589_nm_by_polarisation": {"across c": 1.93, "along c": 1.95}, "birefringence_at_long_wavelengths": 0.017, "birefringence_at_589_nm": 0.02, "abbe_number": 27, "onset_of_direct_absorption_at_1_per_μm_eV": 4.1, "onset_above_band_gap_eV": 0.23, "onset_of_direct_absorption_at_10_per_μm_eV": 4.44, "direct_absorption_at_589_nm_per_μm": 0, "efficiency_of_an_ideal_solar_cell_0.5_μm_thick_by_direct_absorption_percent": 0.0}, "structure": {"cell": {"a": 7.836, "c": 9.512}, "sites": [["Li", "6a", 0, 0, 0.25], ["Li", "18e", 0.3857, 0, 0.25], ["Fe", "6b", 0, 0, 0], ["H", "36f", 0.0371, 0.1822, 0.4027]], "relaxed_in": "r²SCAN", "starting_structure": "a guess, made by putting other elements into another crystal's structure, and relaxing or resizing it with learned potentials"}, "ground_state": {"method": "r²SCAN", "program": "dft", "energy_above_hull_meV_per_atom": 0, "magnetic_order": "none"}, "notes_on_the_results": {"notes": ["The shift to HSE06's gap, of 1.85 eV, is probably set by d or f levels. It would then be false for the other transitions, and this spectrum far from the real one.", "Every transition is moved up by 1.85 eV, which makes the least direct gap 3.87 eV, as in HSE06. That is also its band gap.", "The transition across r²SCAN's least direct gap, at Γ, is forbidden or nearly so: its Kane energy 2|p|²/m is under 0.01 eV. The first transition at that point whose mean Kane energy is 1 eV or more lies 2.10 eV higher.", "The polarisations' onsets lie close together: their spread, from where one reaches 1 per μm to where all do, is 0.03 eV.", "Up to 11 eV, the mean ε₂, smoothed by 0.1 eV, has peaks of 1.4 at 4.6 eV, 1.1 at 5.7 eV, 7.6 at 7.1 eV and 4.8 at 9.9 eV.", "If this gap lies between the filled and the empty d levels of Fe, HSE06 may overstate it, since in pyrite it sets such levels over 1 eV farther apart than GW does (Zhang and Jiang, 2021, Front. Chem. 9, 747972). The onsets would then be too high, and the index too low."], "on_the_method": {"known_error": "In our test on pyrite, in which so large a shift was set by d levels, this method put the edge of absorption over 1 eV too high."}}, "run_times": {"this_property": ["HSE06 single point with band energies (22 atoms, 54 k-points, bands at 2 k-points): 19 s on 16 vCPUs (AMD EPYC).", "r²SCAN single point with independent-particle optics (22 atoms, 108 k-points, 91 bands, k·p interpolation between the k-points): 47 s on 4 vCPUs (AMD EPYC).", "r²SCAN single point with independent-particle optics (22 atoms, 108 k-points, 1 k-point for the optics, 38 empty bands): 10 s on 4 vCPUs (AMD EPYC).", "Together these used 8.9 vCPU-minutes."]}}